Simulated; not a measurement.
{"formula": "Li4RhSnO6", "space_group": "C2", "property": "effective masses", "method": {"name": "r²SCAN without spin–orbit coupling or phonons, as the bare bands' conductivity masses, averaged over each edge's carriers at 300 K", "program": "The DFT code and BoltzTraP2 26.3.1"}, "notes": ["A carrier's mass is the harmonic mean over directions.", "The distance to the next band is the least at one k-point, among the states within 0.1 eV of the edge.", "Spin–orbit coupling on its heavy atoms can change the masses markedly.", "The moments are held in their order, which a real crystal may have lost at 300 K. Another order, even of nearly the same energy, can halve or double a heavy mass.", "Values are capped at 50 mₑ. A heavier mass is only rough, and the interpolation's noise can make it far too light.", "The remaining notes are on the crystal's structure and ground state.", "The magnetic orders were compared without spin–orbit coupling, which is strong on Rh, and can change which is lowest.", "r²SCAN can choose the wrong magnetic order, or give one to a crystal that really has none."], "caution": "Some of these results are doubtful; see the notes after them.", "structure": {"cell": {"a": 5.222, "b": 9.022, "c": 5.132, "beta": 109.36}, "sites": [["Li", "2a", 0, 0, 0], ["Li", "2a", 0, 0.3035, 0], ["Li", "2a", 0, 0.6204, 0], ["Li", "2b", 0, 0.4769, 0.5], ["Rh", "2b", 0, 0.1422, 0.5], ["Sn", "2b", 0, 0.8056, 0.5], ["O", "4c", 0.2265, 0.9766, 0.7336], ["O", "4c", 0.247, 0.1462, 0.2627], ["O", "4c", 0.241, 0.2922, 0.7324]], "relaxed_in": "r²SCAN", "starting_structure": "a calculated one from the Open Quantum Materials Database"}, "values": {"electron_mass_mₑ": 19, "electron_masses_by_direction_mₑ": {"along b": 8.1, "along a": 29, "normal to the ab plane": "over 50"}, "electron_density_of_states_mass_mₑ": 17, "effective_density_of_conduction_states_at_300_K_per_cm3": 1.8e+21, "distance_to_the_next_conduction_band_of_its_spin_eV": 2.22, "hole_mass_mₑ": 4.0, "hole_masses_by_direction_mₑ": {"along a": 2.0, "normal to the ab plane": 7.8, "along b": 8.5}, "hole_density_of_states_mass_mₑ": 5.7, "effective_density_of_valence_states_at_300_K_per_cm3": 3.4e+20, "distance_to_the_next_valence_band_of_its_spin_eV": 0.16}, "ground_state": {"method": "r²SCAN", "program": "dft", "energy_above_hull_meV_per_atom": 12, "magnetic_order": "antiferromagnetic"}, "notes_on_the_results": {"notes": ["Electrons: 8.07 mₑ along b, 29.3 along a and 260 normal to the ab plane, with a harmonic mean of 18.5. Their density-of-states mass, with all bands and valleys, is 17.2 mₑ. At the edge's own wavevector, the next band of its spin lies 2.36 eV higher. Among the states within 0.1 eV of the edge, that vertical distance falls to about 2.22 eV.", "The gap of these bands, 0.33 eV, is well under HSE06's, 1.83, but HSE06 can overstate the gaps of such compounds, so either may be the nearer.", "The real crystal may be a metal, without these band edges.", "The magnetic cell is twice as large as the crystal's primitive cell. That folds the bands, so the next band can be the same one, brought from another wavevector.", "The remaining notes are on the crystal's structure and ground state.", "Without a U, the gap in r²SCAN of a compound with moments on an open d shell can be several times too narrow."], "on_the_method": {"known_error": "We have no test on magnets or on bands as narrow as its electrons' and holes', whose masses depend strongly on the functional, and whose real carriers often hop as small polarons."}}, "run_times": {"this_property": ["r²SCAN single point with band energies, 6 runs (24 atoms, 160 k-points, spin-polarised): from 24 s (bands at 1 k-point) to 1.7 min (bands at 320 k-points) on 16 vCPUs, summing to 5.6 min.", "BoltzTraP2, band interpolation and Boltzmann transport (24 atoms, 8 bands, 481 irreducible k-points): 8 s on 4 vCPUs (AMD EPYC).", "Together these used 90 vCPU-minutes."]}}